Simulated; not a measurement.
{"fragment": "CCHOH", "formula": "C2H2O", "face": "Ru(0001)", "about": "Part of a network of reactions for the thermal atomic layer deposition of Ru on itself. The slab was cut from the crystal at rev-vdW-DF2's lattice (a = 2.711, c = 4.276 Å), and is 6.4 Å thick, with its lowest 50% of atoms held. In rev-vdW-DF2's tests of this slab with Cl, CO and an adatom, a finer k-mesh than the energies' moved an energy of adsorption by up to 0.01 eV (0.5%), a wider cell (where the site was the same) by 0.01 eV (0.6%), and more held layers by 0.07 eV (3.3%), where the percentages are of those energies' mean size.", "method": "Plane-wave PAW DFT. rev-vdW-DF2 made the structures and vibrations, from starts that learned potentials proposed, and r²SCAN+rVV10, optB88-vdW and RPBE are single points on those structures. optB88-vdW is close kin to rev-vdW-DF2, so their agreement shows little, and RPBE has no dispersion, so it binds large fragments too weakly. A star marks what is adsorbed. Each fragment is alone in its cell on a clean face, where a film that grows is crowded and rough. Energies are electronic, with no zero-point energy unless they say so. The slab is Ru64, with its lowest 32 atoms held, in a cell of 1.02 nm² by 22.5 Å, with a dipole correction. Its k-mesh is 2×2 shifted for structures and 3×3 shifted for energies, which are extrapolated from a Gaussian smearing of 0.2 eV. Each energy had a search for lower electronic states. rev-vdW-DF2's also tested for a magnet, and the other methods have spin only where it found one. Free molecules and solids were relaxed in rev-vdW-DF2 too, in cells and meshes of their own, and each method has one cutoff for them and the slab. Atoms count as bonded within 1.22 times the sum of their covalent radii plus 0.1 Å, and hollows of different stacking aren't told apart. Wavenumbers are with the slab held still, so by the reduced mass the stretch of a bond to one of its atoms is too low, by up to about half where that atom is much the lighter.", "search": "The learned potential PET-MAD relaxed 112 starts, which were made by docking it at random sites. It then tried 64 changes to the lowest. Another learned potential relaxed 144 more starts. DFT relaxed 3 of the proposed structures.", "known_errors": ["Against 9 binding energies of H, O and small molecules on Ru, Rh and Ir, derived from measurements, the mean absolute error was 0.33 eV (29% of the mean size) in rev-vdW-DF2, 0.49 (43%) in r²SCAN+rVV10, 0.33 (29%) in optB88-vdW and 0.29 (25%) in RPBE. In rev-vdW-DF2, all of them were too strong. RPBE's error is mostly that of NH₃ and two alkanes, which it binds too weakly or not at all. In rev-vdW-DF2, 7 differences between them of over 0.2 eV (0.61 on average) were 25% off, and 100% had the right sign. So rev-vdW-DF2 missed our pass mark (0.2 eV and 25%, with differences under 50% off and 85% right in sign). Trends between faces are barely tested. No measured case had a halogen, a precursor or a large ligand, or was on Mo or a compound.", "A random 75 early fragments were searched again, about three times as hard and from another seed. In rev-vdW-DF2 that found a state over 0.1 eV lower (3% of a mean formation energy) in 6 of them, by at most 0.8 eV. The larger ones among them had had about 50 to 65 starts on PET-MAD, where later ones have 112."], "first_starts_that_became_something_else_on_PET-MAD": {"CCOH* + H*": 1}, "formation_energy_eV": {"reaction": "2 CH4(g) + H2O(g) → CCHOH* + 4 H2(g)", "rev-vdW-DF2": 1.85, "r²SCAN+rVV10": 2.06, "optB88-vdW": 1.89, "RPBE": 2.81, "range": "0.96 eV, 45% of their mean size (0.21 eV without RPBE)", "signs": "agree"}, "in_rev-vdW-DF2": {"bonded": "C to 3 Ru; C to 1 Ru", "bonds_to_the_slab_Å": {"C1–Ru(s)": [2.01, 2.02, 2.09], "C2–Ru(s)": [2.45]}, "own_bonds_Å": {"C1–C2": 1.4, "C2–H3": 1.09, "C2–O4": 1.35, "O4–H5": 0.99}, "bader_charge_e": -0.43, "bader_charges_e": {"C1": -0.51, "C2": 0.51, "H3": 0.09, "O4": -1.06, "H5": 0.54}, "work_function_eV": {"clean": 5.3, "with_it": 5.2}, "d_band_centre_of_the_bonded_atoms_when_clean_eV": -1.46, "largest_move_of_a_slab_atom_Å": 0.11, "wavenumbers_cm-1": "78 87 249 269 379 443 564 653 809 1075 1206 1279 1413 3082 3398", "poses_and_their_eV_above_it_on_the_structures_mesh": [["C to 3 Ru; C to 1 Ru", 0.0], ["C to 3 Ru; C to 1 Ru", 0.12], ["C to 3 Ru; C to 1 Ru; O to 1 Ru", 0.33]], "structure_Å": "C1 0.00 0.00 1.28; C2 -0.04 0.89 2.36; H3 0.85 1.26 2.86; O4 -1.16 1.12 3.10; H5 -1.92 0.70 2.64; Ru(s) -1.43 -0.76 0.08; Ru(s) 0.00 1.69 0.05; Ru(s) 1.43 -0.75 0.07"}, "run_times": ["a search for a fragment's poses with the learned potential PET-MAD (69 atoms): 382 s on 16 vCPUs (AMD EPYC).", "relaxations with a learned potential, and not DFT (69 atoms): 16 s on one shared H100.", "rev-vdW-DF2 relaxation of a slab, 4 runs (64 to 69 atoms): 29 to 100 s each on 16 vCPUs (AMD EPYC).", "rev-vdW-DF2 single point on a slab, with a search for lower electronic states, 3 runs (64 to 69 atoms): 16 to 310 s each on 16 vCPUs (AMD EPYC).", "r²SCAN+rVV10 single point on a slab, with a search for lower electronic states, 2 runs (64 to 69 atoms): 130 to 169 s each on 16 vCPUs (AMD EPYC).", "optB88-vdW single point on a slab, with a search for lower electronic states, 2 runs (64 to 69 atoms): 32 to 87 s each on 16 vCPUs (AMD EPYC, Intel Xeon).", "RPBE single point on a slab, with a search for lower electronic states, 2 runs (64 to 69 atoms): 24 to 55 s each on 16 vCPUs (AMD EPYC).", "rev-vdW-DF2 force constants of an adsorbate by finite differences in the DFT code (69 atoms): 530 s on 16 vCPUs (AMD EPYC)."]}